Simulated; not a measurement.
{"series": "NiH(tmeda)Cl* + H* → Ni(tmeda)Cl* + H2* (tmeda is tetramethylethylenediamine, C6H16N2), on the clean faces of conductors", "what_changes": "the face", "about": "These values are gathered from the members' own records, and the series may have further members that aren't given here. A pair of members is compared in the methods that have both. The methods disagree on it if two put it in opposite orders, each by more than any stated margin, and it's otherwise too close to tell if one is within that margin. Signs are counted likewise. A percentage is null where the mean size is within the margin. Agreement between methods doesn't show that they're right.", "quantities": [{"quantity": "the reaction's energy, in eV", "methods_and_checks": ["Plane-wave PAW DFT. rev-vdW-DF2 made the structures and vibrations, from starts that learned potentials proposed, and r²SCAN+rVV10, optB88-vdW and RPBE are single points on those structures. optB88-vdW is close kin to rev-vdW-DF2, so their agreement shows little, and RPBE has no dispersion, so it binds large fragments too weakly. A star marks what is adsorbed. Each fragment is alone in its cell on a clean face, where a film that grows is crowded and rough. Energies are electronic, with no zero-point energy unless they say so. Against 9 binding energies of H, O and small molecules on Ru, Rh and Ir, derived from measurements, the mean absolute error was 0.33 eV (29% of the mean size) in rev-vdW-DF2, 0.49 (43%) in r²SCAN+rVV10, 0.33 (29%) in optB88-vdW and 0.29 (25%) in RPBE. In rev-vdW-DF2, all of them were too strong. RPBE's error is mostly that of NH₃ and two alkanes, which it binds too weakly or not at all. In rev-vdW-DF2, 7 differences between them of over 0.2 eV (0.61 on average) were 25% off, and 100% had the right sign. So rev-vdW-DF2 missed our pass mark (0.2 eV and 25%, with differences under 50% off and 85% right in sign). Trends between faces are barely tested. No measured case had a halogen, a precursor or a large ligand, or was on Mo or a compound. In all 26 whole reactions that were checked against tabulated enthalpies (of metal halides, carbonyls and RuO₄), all four methods put the way from the gaseous precursor to the film too far uphill, by a mean 1.6 to 1.9 eV a molecule (47% to 57% of the mean size). Their spread doesn't show this error, and how it's shared among the steps is unknown."], "members": [{"member": "Ni(111)", "rev-vdW-DF2": 0.88, "r²SCAN+rVV10": 0.85, "optB88-vdW": 0.77, "RPBE": 0.72}, {"member": "NiAl(100)", "rev-vdW-DF2": 1.11, "r²SCAN+rVV10": 1.34, "optB88-vdW": 1.13, "RPBE": 0.9}, {"member": "NiAl(110)", "rev-vdW-DF2": 0.7, "r²SCAN+rVV10": 0.96, "optB88-vdW": 0.61, "RPBE": 0.6}, {"member": "Ni₂Al₃(10-11)", "rev-vdW-DF2": 0.78, "r²SCAN+rVV10": 0.98, "optB88-vdW": 0.81, "RPBE": 0.61}]}, {"quantity": "the barrier, as the rise from the reactants to the highest of them, the top and the products, in eV"}]}